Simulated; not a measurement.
{"formula": "YMg11Al", "space_group": "C2/m", "property": "plasma frequency and Fermi velocity", "method": {"name": "r²SCAN", "program": "The DFT code and BoltzTraP2 26.3.1", "known_error": "In our tests on 28 metals, its plasma frequencies missed the measured ones by 13% in the median and were mostly too high, most of all in the magnets Fe and FeSn, at 1.7 and 2.6 times the measured."}, "notes": ["BoltzTraP2 interpolated the bands from 1646 irreducible k-points. The sums over the Fermi surface are at 300 K, without spin–orbit coupling. The plasma frequency is Drude's, unscreened. All electrons are taken to have one mean free path λ, which isn't calculated. Correlations that make electrons heavier are left out."], "structure": {"cell": {"a": 5.784, "b": 14.395, "c": 7.663, "beta": 111.57}, "sites": [["Y", "2a", 0, 0, 0], ["Mg", "2c", 0, 0, 0.5], ["Mg", "4e", 0.25, 0.25, 0], ["Mg", "8j", 0.1041, 0.3957, 0.2139], ["Mg", "8j", 0.1797, 0.1735, 0.3552], ["Al", "2d", 0, 0.5, 0.5]], "relaxed_in": "r²SCAN", "starting_structure": "a calculated one from the Alexandria database"}, "values": {"plasma_frequency_eV": 4.31, "rms_fermi_velocity_1e5_m_per_s": 6.8, "resistivity_times_mean_free_path_1e-16_ohm_m2": 19.4, "lowest_plasma_frequency_eV": 3.82, "highest_plasma_frequency_eV": 5.13, "resistivity_times_mean_free_path_along_best_axis_1e-16_ohm_m2": 14.4, "resistivity_times_mean_free_path_along_worst_axis_1e-16_ohm_m2": 23.8}, "ground_state": {"method": "r²SCAN", "program": "dft", "energy_above_hull_meV_per_atom": 44, "magnetic_order": "none"}, "notes_on_the_results": {"notes": ["The plasma frequency is 5.13 eV at 2° from a, 3.85 along b and 3.82 at 2° from the normal to the ab plane, with a root mean square of 4.31. On their own k-mesh, these sums have 0.35 states per eV and atom at the Fermi level.", "The resistivity times λ is 14.4 × 10⁻¹⁶ Ω m² along a, 23.3 along b and 23.8 normal to the ab plane, with a harmonic mean of 19.4."]}, "run_times": {"this_property": ["r²SCAN single point with band energies, 7 runs (13 atoms, 192 k-points): from 11 s (bands at 94 k-points) to 45 s (bands at 1,646 k-points) on 16 vCPUs (AMD EPYC), summing to 2.5 min.", "BoltzTraP2, band interpolation and Boltzmann transport, 4 runs (13 atoms, 6 bands): from 7 s (94 irreducible k-points) to 21 s (1,646 irreducible k-points) on 4 vCPUs (AMD EPYC), summing to 45 s.", "Together these used 43 vCPU-minutes."]}}